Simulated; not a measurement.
{"formula": "YZr", "space_group": "Cmcm", "property": "relaxed structure and formation energy", "method": {"name": "r²SCAN", "program": "dft", "known_error": "On alloys and other crystals with few anions or none in our tests, it missed measured formation enthalpies by 0.05 eV per atom and volumes by 1.5% on average. Its competing phases and elements may have used any of our builds. Put on one zero, their energies agreed within 0.13 meV per atom in nine of ten, but about one magnetic run in fifty ended in another state."}, "notes": ["A learned potential took the relaxation's first steps, and DFT finished it. No distortion of lower symmetry was looked for, except any that an order of spins or orbitals brings, so the crystal may be unstable against one.", "The hull is built from a list of measured and predicted phases of these elements, in the same method. Most of those were relaxed by a learned potential and then loosely by DFT, which in a few left the potential's cell as it was.", "In our tests the cohesive energies of 22 transition metals missed by 0.4 eV per atom on average, and a compound carries its elements' errors in proportion.", "The states at the Fermi level are averaged over about 0.1 eV.", "The formation energy is relative to hcp Y (ferromagnetic in r²SCAN, unlike the real metal; the moments lower that metal by about 40 meV per Y atom) and ω-Zr (lower in r²SCAN than its usual form)."], "values": {"formation_energy_eV_per_atom": 0.075, "energy_above_hull_meV_per_atom": 75, "cohesive_energy_eV_per_atom": 4.83, "band_gap_eV": 0.0, "states_at_fermi_level_per_eV_per_atom": 1.01, "unenhanced_sommerfeld_coefficient_mJ_per_K2_per_mol_of_atoms": 2.37, "density_g_per_cm3": 5.36, "volume_Å3_per_atom": 27.88, "magnetic_order": "none", "dimensions_of_bonding": 3, "is_polar": false, "nearest_neighbours_Å": {"Zr–Zr": 2.91, "Y–Zr": 3.3}, "neighbours": {"Y": "7 Zr (2 at 3.30, 1 at 3.45 and 4 at 3.47 Å) and 6 Y (2 at 3.42 and 4 at 3.66 Å)", "Zr": "4 Zr (2 at 2.91 and 2 at 3.42 Å, the nearest two 127° apart) and 7 Y (2 at 3.30, 1 at 3.45 and 4 at 3.47 Å)"}, "lowest_mixture_of_other_formulas": [{"formula": "Y", "share_of_atoms": 0.5}, {"formula": "Zr", "share_of_atoms": 0.5}], "energy_above_that_mixture_meV_per_atom": 75}, "structure": {"cell": {"a": 3.416, "b": 12.53, "c": 5.211}, "sites": [["Y", "4c", 0, 0.1734, 0.25], ["Zr", "4c", 0, 0.4485, 0.25]], "relaxed_in": "r²SCAN", "before_relaxation": {"source": "a calculated one from the Alexandria database", "space_group": "Cmcm", "cell": {"a": 3.396, "b": 12.478, "c": 5.215}, "sites": [["Y", "4c", 0, 0.1732, 0.25], ["Zr", "4c", 0, 0.4472, 0.25]]}}, "notes_on_the_results": {"notes": ["Another structure of this formula, one from OQMD in space group Pbcm, lies 10 meV per atom below the crystal. That structure has a formation energy of 0.065 eV per atom and 28.3 Å³ per atom, and is listed with 8 atoms in its primitive cell. On its own mesh of k-points, that structure's gap is zero in r²SCAN.", "No lower state came from starting with parallel or opposed spins."]}, "run_times": {"relaxation_and_ground_state": ["The learned potential PET-MAD, first guess at the structure, which DFT may not use (4 atoms): 15 s on 4 vCPUs (AMD EPYC).", "r²SCAN single point, 15 runs: from 6 s (4 atoms, 320 k-points, light settings) to 28 s (8 atoms, 160 k-points, spin-polarised, light settings) on 4 vCPUs (AMD EPYC), summing to 3.5 min.", "r²SCAN single point, 2 runs (8 atoms, spin-polarised, light settings): 13 s (192 k-points) and 15 s (210 k-points) on 16 vCPUs (AMD EPYC).", "r²SCAN relaxation (4 atoms, 360 k-points, 5 steps): 15 s on 4 vCPUs (AMD EPYC).", "r²SCAN relaxation (4 atoms, 1,920 k-points, 5 steps): 17 s on 16 vCPUs (AMD EPYC).", "r²SCAN single point with band energies (4 atoms, 384 k-points, bands at 318 k-points): 17 s on 4 vCPUs (AMD EPYC).", "Together these used 29 vCPU-minutes."]}}